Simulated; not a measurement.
{"material": "amorphous SiO₂/largely crystalline HfO₂ with an oxide layer of 50% Nd and 50% Sc, at 3.6×10¹⁴ cations/cm²", "family": "thinner and thicker dipole layers between amorphous silica and largely crystalline hafnia", "design": {"dopant": "Sc", "codopant": "Nd", "share": 50, "cations": 4}, "added_cations_1e14_per_cm2": {"Nd": 1.81, "Sc": 1.81}, "method": "Learned potentials made this structure. NEP89 quenched the two films, and PET-MAD relaxed them, and then, with every mass set to 25 u, melted the middle of the stack at 5000 K, held it at 3200 K for 4.5 ps, cooled it to 1400 K in 9 ps and then to 100 K, and relaxed it. r²SCAN in our DFT code at 500 eV (PAW, Γ point, dipole correction) then relaxed it for up to 12 steps, towards 0.12 eV/Å. Atoms tagged 0 stayed where the potentials put them, and those tagged 2 moved as one body. The undoped stacks' and crystalline oxides' values were calculated beforehand in our DFT code, with the same PAW files. A threshold shift is the vacuum step of a blank, which is the same stack with a layer of HfO₂, less this stack's. The learned potential is poor for open 4f shells, so it melted La in place of Nd, and only the DFT relaxation tells the two apart. There Nd is trivalent, with its 4f electrons held in the core, so their levels are left out of the gap. The blank's layer has as many cations as this one. What HSE06 adds to the blank is taken from a blank with eight. No cell was tested for whether bonds still join the silica to the hafnia.", "check_against_measurements": "At this dose the method failed its check. With La, Al and Y, mean shifts from the blank were 0.165 V off, where predicting no shift gives 0.166, though the three came out in the measured order. From the stack with no layer, which wasn't the check's zero, they were 0.05 V off. The measured values were interpolated or scaled from other doses, and the other elements and quantities are unchecked at this one. No measured shift was compared for Nd. Measured with Sc alone, in other stacks: −0.05 V for a whole film of its oxide, with fixed charge taken out (Adachi et al., ECS Transactions 11(4), 157, 2007).", "limits": "There is no silicon channel, gate metal or fixed charge, and the layer was put at the interface by hand. The potentials have no explicit long-range electrostatics. PET-MAD's energies favour large dipoles more than r²SCAN's do, so it probably exaggerates differences between layers. The slab's free faces can set its gap. The melt's height is fixed by an assumed volume for each oxide, which the added thickness mostly repeats.", "note": "This is one small glass. Its step scatters from glass to glass by 0.6 to 1.2 V, depending on the layer, so only the mean of many is a prediction. A state's shares are as our DFT code divides it among the atoms, and another division would give other shares.", "caution": "Some of these results are doubtful; see the notes after them.", "zero_of_the_shifts": "The blank only adds HfO₂ to HfO₂, which should shift nothing, yet its vacuum step lies 0.21 ± 0.05 V from that of the stack with no layer, for an unknown cause. So the zero of these shifts is unsure by about that much, and those from the blank were mostly more negative than the measured ones.", "threshold_shift_of_all_cells_V": {"mean": -0.239, "standard_error": 0.07, "cells": 127, "mean_from_the_stack_with_no_layer": -0.028}, "r2SCAN": {"vacuum_step_hafnia_less_silica_eV": -1.149, "slab_gap_eV": 4.26, "highest_filled_state_shares": {"O": 0.94, "Si": 0.01, "Hf": 0.01, "Sc": 0.04, "Nd": 0.0}, "lowest_empty_state_shares": {"O": 0.39, "Si": 0.0, "Hf": 0.59, "Sc": 0.0, "Nd": 0.02}, "threshold_shift_V": -0.314, "largest_force_left_eV_per_angstrom": 0.101, "dopants": {"Nd": {"effective_coordination_number": 5.65, "oxygen_bond_angstrom": 2.411, "share_of_its_oxygens_on_Si": 0.64, "share_of_its_oxygens_on_Hf": 0.55}, "Sc": {"effective_coordination_number": 4.3, "oxygen_bond_angstrom": 2.051, "share_of_its_oxygens_on_Si": 1.0, "share_of_its_oxygens_on_Hf": 0.11}}, "Si_O_Si_bridges": 40, "oxygens_on_one_Si": 16, "O_O_bonds": 0}, "structure_from_the_learned_potentials": {"cell_angstrom": [10.5, 10.5, 28.0], "elements": "O Si O Si O O Si Si O Si O Si O O O O Si O O O O Si Si O O O Si O O O O O Si O O O O Si O O O O Si O O Si Si Si O O O Si O O Si O O O O O O Si Si O O O O O Si Si Si Si O O O O O Hf O Hf O Hf O O O O Hf O O O Hf O O O Hf Hf O O O O O Hf O O O Hf O O O O O Hf Hf Hf Hf Hf Hf O O Hf O O O O Hf Hf O Hf O O Hf O Hf O O O O Hf Hf Hf O O O O O O Sc O O Nd O O Nd Sc", "tags": "1100011110000011101010000110011010101000100101000000110010011111111111001212111211112212122112111112212212221221121221222122121222221111221212111111111111", "positions_angstrom": [[5.478, 0.955, 13.71], [7.654, 2.641, 11.208], [5.775, 4.204, 5.626], [0.482, 7.724, 6.269], [7.397, 4.171, 7.636], [2.822, 3.402, 9.947], [7.575, 10.106, 11.505], [5.54, 9.827, 13.564], [9.024, 3.459, 11.414], [7.151, 4.893, 6.189], [1.87, 5.605, 8.504], [2.647, 4.184, 8.515], [4.549, 8.046, 6.527], [10.038, 4.964, 7.5], [7.02, 2.612, 9.733], [6.875, 5.401, 10.746], [6.289, 6.656, 9.933], [0.224, 9.252, 5.725], [7.585, 7.623, 9.751], [6.677, 8.81, 7.64], [8.972, 9.356, 11.266], [1.114, 0.074, 6.177], [10.056, 5.0, 5.869], [2.691, 8.866, 8.43], [0.391, 0.531, 7.545], [9.543, 10.149, 15.342], [5.194, 2.23, 12.77], [0.072, 7.45, 7.844], [1.223, 1.496, 5.396], [10.18, 5.9, 9.995], [1.706, 9.439, 15.188], [8.544, 4.627, 5.365], [2.285, 9.523, 9.855], [0.797, 4.043, 5.389], [2.005, 2.52, 12.255], [3.434, 2.932, 5.68], [6.798, 10.051, 10.06], [5.918, 7.465, 7.158], [4.088, 4.281, 7.779], [10.306, 6.548, 5.387], [4.334, 9.403, 12.585], [8.363, 1.619, 7.73], [0.286, 5.98, 8.525], [3.636, 6.886, 13.064], [2.669, 10.062, 6.23], [0.579, 0.128, 15.316], [9.507, 0.617, 8.353], [7.537, 9.067, 8.985], [5.611, 6.534, 8.45], [2.092, 7.518, 6.217], [8.942, 9.605, 8.458], [4.738, 3.371, 6.583], [6.864, 9.393, 12.738], [9.81, 1.048, 9.89], [7.131, 2.637, 8.12], [1.788, 3.089, 7.642], [2.103, 7.99, 18.794], [5.706, 2.26, 7.353], [6.842, 6.506, 6.221], [0.156, 0.506, 12.293], [2.593, 0.623, 10.162], [10.236, 10.33, 10.938], [9.061, 4.934, 14.189], [5.214, 7.251, 11.073], [6.459, 3.134, 12.258], [2.862, 8.404, 10.866], [7.836, 1.159, 11.844], [0.711, 9.372, 10.107], [2.857, 2.082, 10.926], [3.962, 7.983, 11.92], [1.808, 2.898, 6.005], [3.081, 8.616, 6.865], [0.197, 3.199, 17.023], [2.031, 9.088, 22.631], [9.089, 2.732, 18.912], [5.532, 9.086, 22.627], [9.125, 0.228, 18.716], [8.844, 9.335, 17.131], [7.118, 0.059, 17.052], [3.782, 2.688, 22.193], [2.045, 2.832, 18.801], [3.626, 1.54, 18.422], [9.365, 3.341, 14.143], [3.254, 2.637, 16.563], [3.784, 4.158, 20.802], [7.284, 4.157, 20.811], [7.178, 6.932, 18.56], [2.04, 6.645, 22.576], [4.412, 3.323, 13.679], [0.281, 4.161, 20.815], [7.281, 2.684, 22.198], [3.608, 8.062, 16.716], [5.505, 0.956, 18.953], [9.031, 6.644, 22.583], [3.808, 6.74, 18.42], [0.304, 1.743, 18.52], [3.886, 0.072, 17.067], [7.262, 3.042, 17.177], [0.672, 5.878, 16.896], [2.035, 3.836, 22.623], [7.286, 1.432, 20.612], [8.922, 4.111, 17.277], [3.79, 6.686, 20.617], [0.274, 1.435, 20.617], [8.94, 8.015, 18.781], [5.534, 5.275, 21.099], [0.279, 9.406, 20.818], [7.285, 6.684, 20.621], [3.463, 5.576, 16.791], [3.78, 9.406, 20.811], [9.03, 3.835, 22.631], [0.288, 7.001, 18.514], [1.972, 4.295, 17.296], [3.783, 7.937, 22.204], [2.142, 9.412, 17.336], [0.281, 7.94, 22.211], [9.032, 5.276, 21.107], [2.099, 0.254, 18.984], [5.533, 1.392, 22.563], [7.282, 7.936, 22.207], [3.781, 1.431, 20.612], [0.851, 0.585, 16.896], [7.284, 9.404, 20.813], [5.533, 6.642, 22.577], [2.687, 2.723, 14.656], [0.28, 2.688, 22.201], [10.159, 5.689, 13.211], [5.533, 0.02, 21.094], [0.284, 6.687, 20.626], [9.03, 9.087, 22.635], [2.03, 0.023, 21.1], [5.529, 3.834, 22.624], [5.504, 9.287, 16.89], [5.487, 9.05, 14.926], [5.587, 5.618, 18.921], [2.066, 5.48, 19.01], [2.03, 1.396, 22.568], [9.03, 0.024, 21.101], [7.41, 1.548, 18.447], [2.035, 5.277, 21.101], [4.393, 1.856, 11.437], [9.028, 1.393, 22.574], [1.924, 4.399, 14.975], [7.301, 7.992, 16.807], [0.26, 8.494, 17.132], [5.452, 8.156, 18.591], [10.486, 2.372, 12.823], [7.722, 5.42, 13.312], [8.732, 5.348, 15.71], [2.122, 6.832, 15.088], [1.052, 1.491, 14.518], [8.866, 5.503, 18.756], [5.622, 5.394, 12.849], [9.034, 5.531, 11.49]]}, "structure_after_r2SCAN": {"cell_angstrom": [10.5, 10.5, 28.0], "elements": "O Si O Si O O Si Si O Si O Si O O O O Si O O O O Si Si O O O Si O O O O O Si O O O O Si O O O O Si O O Si Si Si O O O Si O O Si O O O O O O Si Si O O O O O Si Si Si Si O O O O O Hf O Hf O Hf O O O O Hf O O O Hf O O O Hf Hf O O O O O Hf O O O Hf O O O O O Hf Hf Hf Hf Hf Hf O O Hf O O O O Hf Hf O Hf O O Hf O Hf O O O O Hf Hf Hf O O O O O O Sc O O Nd O O Nd Sc", "tags": "1100011110000011101010000110011010101000100101000000110010011111111111001212111211112212122112111112212212221221121221222122121222221111221212111111111111", "positions_angstrom": [[5.541, 1.037, 13.686], [7.695, 2.656, 11.19], [5.775, 4.204, 5.626], [0.482, 7.724, 6.269], [7.397, 4.171, 7.636], [2.851, 3.415, 9.934], [7.612, 10.12, 11.508], [5.614, 9.909, 13.587], [9.063, 3.463, 11.396], [7.151, 4.893, 6.189], [1.87, 5.605, 8.504], [2.647, 4.184, 8.515], [4.549, 8.046, 6.527], [10.038, 4.964, 7.5], [7.033, 2.618, 9.726], [6.877, 5.394, 10.721], [6.314, 6.661, 9.921], [0.224, 9.252, 5.725], [7.613, 7.617, 9.732], [6.677, 8.81, 7.64], [9.017, 9.387, 11.283], [1.114, 0.074, 6.177], [10.056, 5.0, 5.869], [2.691, 8.866, 8.43], [0.391, 0.531, 7.545], [9.738, 10.336, 15.344], [5.244, 2.294, 12.736], [0.072, 7.45, 7.844], [1.223, 1.496, 5.396], [10.189, 5.911, 9.986], [1.902, 9.627, 15.21], [8.544, 4.627, 5.365], [2.326, 9.543, 9.866], [0.797, 4.043, 5.389], [2.062, 2.595, 12.235], [3.434, 2.932, 5.68], [6.809, 10.034, 10.076], [5.918, 7.465, 7.158], [4.088, 4.281, 7.779], [10.306, 6.548, 5.387], [4.396, 9.441, 12.638], [8.363, 1.619, 7.73], [0.286, 5.98, 8.525], [3.768, 6.932, 13.096], [2.669, 10.062, 6.23], [0.769, 0.313, 15.323], [9.507, 0.617, 8.353], [7.537, 9.067, 8.985], [5.611, 6.534, 8.45], [2.092, 7.518, 6.217], [8.942, 9.605, 8.458], [4.738, 3.371, 6.583], [6.917, 9.422, 12.758], [9.825, 1.054, 9.88], [7.131, 2.637, 8.12], [1.788, 3.089, 7.642], [2.322, 8.249, 18.829], [5.706, 2.26, 7.353], [6.842, 6.506, 6.221], [0.185, 0.597, 12.295], [2.634, 0.65, 10.15], [10.274, 10.376, 10.96], [9.128, 4.982, 14.169], [5.279, 7.283, 11.082], [6.512, 3.187, 12.228], [2.944, 8.446, 10.886], [7.838, 1.175, 11.827], [0.76, 9.398, 10.157], [2.896, 2.105, 10.922], [4.051, 8.031, 11.938], [1.808, 2.898, 6.005], [3.081, 8.616, 6.865], [0.422, 3.462, 17.032], [2.266, 9.357, 22.632], [9.316, 2.974, 18.909], [5.766, 9.355, 22.628], [9.356, 0.484, 18.714], [9.057, 9.572, 17.14], [7.351, 0.314, 17.044], [4.016, 2.958, 22.194], [2.286, 3.086, 18.801], [3.856, 1.791, 18.415], [9.378, 3.377, 14.185], [3.42, 2.86, 16.53], [4.019, 4.427, 20.803], [7.518, 4.426, 20.812], [7.402, 7.187, 18.565], [2.274, 6.914, 22.576], [4.484, 3.437, 13.608], [0.515, 4.43, 20.816], [7.515, 2.953, 22.199], [3.812, 8.294, 16.767], [5.732, 1.136, 18.947], [9.265, 6.913, 22.584], [4.038, 6.991, 18.442], [0.536, 1.995, 18.516], [4.096, 0.317, 17.074], [7.439, 3.297, 17.221], [0.955, 6.173, 16.881], [2.269, 4.106, 22.624], [7.52, 1.701, 20.612], [9.123, 4.335, 17.293], [4.024, 6.955, 20.618], [0.508, 1.704, 20.618], [9.145, 8.271, 18.802], [5.768, 5.544, 21.1], [0.513, 9.676, 20.818], [7.519, 6.954, 20.621], [3.733, 5.795, 16.806], [4.014, 9.675, 20.811], [9.264, 4.104, 22.632], [0.512, 7.252, 18.52], [2.202, 4.542, 17.297], [4.017, 8.206, 22.205], [2.355, 9.655, 17.37], [0.516, 8.209, 22.212], [9.266, 5.545, 21.108], [2.324, 0.524, 18.982], [5.767, 1.661, 22.564], [7.516, 8.206, 22.208], [4.015, 1.7, 20.612], [1.052, 0.816, 16.89], [7.518, 9.673, 20.814], [5.767, 6.911, 22.578], [2.782, 2.95, 14.655], [0.514, 2.957, 22.202], [10.207, 5.607, 13.094], [5.767, 0.289, 21.095], [0.518, 6.956, 20.626], [9.264, 9.356, 22.636], [2.264, 0.292, 21.101], [5.763, 4.103, 22.625], [5.733, 9.563, 16.937], [5.607, 9.227, 14.996], [5.81, 5.873, 18.932], [2.294, 5.733, 19.007], [2.264, 1.665, 22.569], [9.264, 0.293, 21.102], [7.632, 1.784, 18.453], [2.269, 5.546, 21.102], [4.439, 1.884, 11.419], [9.262, 1.662, 22.575], [2.117, 4.662, 14.971], [7.514, 8.243, 16.816], [0.474, 8.757, 17.184], [5.679, 8.419, 18.614], [10.542, 2.473, 12.843], [7.762, 5.483, 13.349], [8.975, 5.514, 15.678], [2.441, 7.065, 15.196], [1.187, 1.672, 14.506], [9.113, 5.759, 18.739], [5.684, 5.406, 12.773], [9.041, 5.546, 11.474]]}, "notes_on_the_results": {"known_limit": "Where our DFT code holds a lanthanide's 4f shell in the core, it uses pslibrary's PAW files with an added f projector. That projector was set by agreement with VASP, so a repeat in VASP isn't wholly independent. "}, "run_times": ["melt and quench of 2 cells with the learned potential PET-MAD, 64 runs (154 atoms): 2,997 to 4,966 s each on 4 vCPUs (AMD EPYC, Intel Xeon).", "r²SCAN relaxation in our DFT code, 128 runs (154 atoms): 98 to 805 s each on 16 vCPUs (AMD EPYC, Intel Xeon).", "HSE06 single point in our DFT code, 4 runs (154 atoms): 372 to 585 s each on 16 vCPUs (AMD EPYC)."]}